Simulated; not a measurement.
{"formula": "PdPt4Te8", "space_group": "R-3m", "property": "orbital make-up of the electronic states", "method": {"name": "r²SCAN+rVV10, with Löwdin's projections of the states", "program": "our DFT code", "known_error": "In our tests on 61 crystals, our DFT code and VASP agreed within 0.05 eV on a centre and 1 point on a share nine times in ten, but another choice of orbitals often changes a share by 10 to 60% of itself, and typically moves a centre by 0.1 eV, or by 0.3 for an early metal's d and 0.7 for a metal's p."}, "notes": ["Our DFT code projects the states on free atoms' orbitals, made orthogonal by Löwdin's method, and our own script averages over energy, so counts and shares are approximate.", "A shell's centre is the mean energy of the middle 80% of its filled states, over all its element's atoms, and its marks are the means around their 10% and 90% points. Its count includes its share of the bonds, so a formally empty shell has one too.", "Energies are from the Fermi level, and states are counted down to −12 eV, or −17 for Te 5s and Te 5p. A shell may have gaps between its marks, so its centre is a mean and needn't be a level. Weight in a distant band can pull a mark far out, and the centre too.", "Densities of states are of both spins, and are converged to about 5%, except beside narrow peaks and in dips. Those at the Fermi level are averaged over about 0.1 eV, so beside a steep edge they take in its tail.", "The rest of the states lies in shells that aren't named, such as most elements' outer s, or in no orbital, as between the atoms. Most metals' empty p shells aren't projected on, so their neighbours' counts and shares take in part of that weight.", "These states are calculated without spin–orbit coupling, which would split Pt 5d and Te 5p."], "structure": {"cell": {"a": 7.933, "c": 18.644}, "sites": [["Pd", "3a", 0, 0, 0], ["Pt", "3b", 0, 0, 0.5], ["Pt", "9d", 0.5, 0, 0.5], ["Te", "6c", 0, 0, 0.2428], ["Te", "18h", 0.1629, 0.8371, 0.0899]], "relaxed_in": "r²SCAN+rVV10", "starting_structure": "a calculated one from the Alexandria database"}, "values": {"filled_shells": {"Pd 4d": {"electrons_per_atom": 9.3, "centre_eV": -2.78, "lower_mark_eV": -4.8, "upper_mark_eV": -1.3}, "Pt 5d": {"electrons_per_atom": 8.8, "centre_eV": -4.16, "lower_mark_eV": -5.8, "upper_mark_eV": -2.2}, "Te 5s": {"electrons_per_atom": 1.9, "centre_eV": -11.87, "lower_mark_eV": -13.1, "upper_mark_eV": -6.8}, "Te 5p": {"electrons_per_atom": 4.1, "centre_eV": -3.66, "lower_mark_eV": -6.2, "upper_mark_eV": -0.9}}, "states_at_the_fermi_level_per_eV_per_atom": 0.39, "mean_states_per_eV_per_atom_in_ranges_from_the_fermi_level": {"−1.5 to 0 eV": 0.48, "−0.3 to 0 eV": 0.36, "0 to 0.3 eV": 0.37, "0 to 1.5 eV": 0.56}, "shares_at_the_fermi_level_percent": {"Te 5p": 66, "Pt 5d": 15, "Pd 4d": 10, "Te 5s": 3, "the rest": 6}, "states_at_the_fermi_level_per_eV_per_atom_of_its_element": {"Pd 4d": 0.53, "Pt 5d": 0.19, "Te 5s": 0.016, "Te 5p": 0.41}}, "ground_state": {"method": "r²SCAN+rVV10", "program": "our DFT code", "energy_above_hull_meV_per_atom": 71, "magnetic_order": "none"}, "notes_on_the_results": {"notes": ["Within 1.5 eV of the Fermi level the density of states, per eV and atom and averaged over about 0.1 eV, is highest (0.99) at the lower end of that range. Within 1.5 eV of the Fermi level it is lowest (0.29) at −0.75 eV."]}, "run_times": {"this_property": ["Our DFT code, r²SCAN+rVV10 single point with density of states (13 atoms, 6×6×6 k-mesh, 10×10×10 k-mesh for the density of states): 71 s on 16 vCPUs (Intel Xeon)."]}}